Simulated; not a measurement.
{"formula": "AuPaBr6", "space_group": "P-1", "property": "electric field gradients and quadrupole couplings", "method": {"name": "r²SCAN+rVV10", "program": "dft", "known_error": "These runs use's own PAW data, which differ from the ground state's."}, "notes": ["The gradients are for atoms at rest. Vzz is the tensor's principal value of largest size. A coupling is the size of eQVzz/h, for the isotope's tabulated quadrupole moment Q (Stone, IAEA, INDC(NDS)-0833, 2021). A site's number counts its element's sites in the structure's order.", "Spin–orbit coupling is left out, which can move the gradients at and beside Au and Pa. In our tests it moved some heavy elements' by next to nothing, and Bi's in Bi₂Se₃ by over half.", "The remaining notes are on the crystal's structure and ground state.", "Few compounds of Pa have been made, so a missing competing phase is likelier than usual.", "Where empty 5f levels set the gap, that in r²SCAN+rVV10 can be far narrower than a hybrid functional's, and we haven't tested it against measurement.", "With spin–orbit coupling a gap in r²SCAN+rVV10 is usually too narrow, so it needn't be nearer the real one than the gap without."], "caution": "Some of these results are doubtful; see the notes after them.", "values": {"sites": {"Au": {"Vzz_1e21_V_per_m2": -32.4, "asymmetry": 0.34, "Vzz_axis": "towards a neighbouring Br", "isotope": "197Au", "quadrupole_coupling_size_MHz": 429, "highest_NQR_line_MHz": 218}, "Pa": {"Vzz_1e21_V_per_m2": 30.1, "asymmetry": 0.27}, "Br1": {"Vzz_1e21_V_per_m2": 29.3, "asymmetry": 0.77, "isotope": "79Br", "quadrupole_coupling_size_MHz": 219, "highest_NQR_line_MHz": 120}, "Br2": {"Vzz_1e21_V_per_m2": 7.92, "asymmetry": 0.81, "isotope": "79Br", "quadrupole_coupling_size_MHz": 59.1, "highest_NQR_line_MHz": 32.6}, "Br3": {"Vzz_1e21_V_per_m2": 7.4, "asymmetry": 0.89, "isotope": "79Br", "quadrupole_coupling_size_MHz": 55.3, "highest_NQR_line_MHz": 31.1}}}, "structure": {"cell": {"a": 7.103, "b": 6.623, "c": 7.311, "alpha": 111.1, "beta": 94.46, "gamma": 120.01}, "sites": [["Au", "1a", 0, 0, 0], ["Pa", "1d", 0.5, 0, 0], ["Br", "2i", 0.1075, 0.839, 0.7016], ["Br", "2i", 0.2623, 0.799, 0.2278], ["Br", "2i", 0.4196, 0.534, 0.7556]], "relaxed_in": "r²SCAN+rVV10", "starting_structure": "a calculated one from the Alexandria database"}, "ground_state": {"method": "r²SCAN+rVV10", "program": "dft", "energy_above_hull_meV_per_atom": 16, "magnetic_order": "none"}, "notes_on_the_results": {"notes": ["By Löwdin's projections in the DFT code, Au's d orbitals hold 9.73 electrons, and dxy + dx²−y² − (dxz + dyz)/2 − dz² is +0.19, with z along the axis of Vzz. These counts move charge from anions to cations, so they compare only between sites with like neighbours, and to about 0.03 electron. A positive imbalance makes Vzz more positive, but uneven p orbitals, which aren't counted, often outweigh it.", "The gradient at Au is less sure than the known error says. Those of linear gold(I) were 11 to 38% too small, and those of square-planar gold(III) up to 1.9 mm/s off, most of all where the measured one is near zero.", "Where the asymmetry is near 1, Vzz's sign and axis say little."]}, "run_times": {"this_property": ["r²SCAN+rVV10 single point with electric field gradients (8 atoms, 180 k-points): 72 s on 4 vCPUs (Intel Xeon).", "r²SCAN+rVV10 single point (8 atoms, 180 k-points): 20 s on 16 vCPUs (Intel Xeon).", "Together these used 10 vCPU-minutes."]}}